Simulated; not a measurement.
{"formula": "SrCaSn", "space_group": "P6_3/mmc", "property": "Mössbauer parameters", "of": {"nucleus": "119Sn"}, "method": {"name": "r²SCAN", "program": "dft", "known_error": "In our tests its isomer shifts missed 27 measured ones by 0.12 mm/s on average, and its splittings were typically a quarter off, and too large for tin(II)."}, "notes": ["The parameters are for atoms at rest. Velocities are for the γ ray of 23.87 keV. The splitting has the sign of eQVzz, for the excited level's tabulated quadrupole moment Q of −132 mb (Stone, IAEA, INDC(NDS)-0833, 2021).", "The isomer shift is against CaSnO₃ or SnO₂, from the density at the nucleus by a straight line that is fitted to the measured shifts of 27 sites. How well it ranks similar crystals hasn't been tested.", "Spin–orbit coupling is left out, which can move the gradients at and beside Sn. In our tests it moved some heavy elements' by next to nothing, and Bi's in Bi₂Se₃ by over half."], "structure": {"cell": {"a": 5.464, "c": 7.738}, "sites": [["Sr", "2a", 0, 0, 0], ["Ca", "2c", "1/3", "2/3", 0.25], ["Sn", "2d", "1/3", "2/3", 0.75]], "relaxed_in": "r²SCAN", "starting_structure": "a calculated one from the Open Quantum Materials Database"}, "values": {"sites": {"Sn": {"isomer_shift_mm_per_s": 1.8, "quadrupole_splitting_mm_per_s": -0.67, "Vzz_1e21_V_per_m2": 8.07, "asymmetry": 0, "Vzz_axis": "along c"}}}, "ground_state": {"method": "r²SCAN", "program": "dft", "energy_above_hull_meV_per_atom": 66, "magnetic_order": "none"}, "notes_on_the_results": {"notes": ["By Löwdin's projections, Sn's valence shell holds 1.37 s and 3.49 p electrons, of which the p orbital along the axis of Vzz holds 1.12 electrons, and the two across it 1.18 each on average. These counts move charge from anions to cations, so they compare only between sites with like neighbours, and to about 0.03 electron. In our tests an imbalance of under 0.2 electron followed the gradient poorly. In a few test crystals an s electron was worth about +3.6 mm/s of shift, and a p electron −0.4.", "The remaining notes are on the crystal's structure and ground state.", "The crystal lies 66 meV per atom above another structure of this formula, a measured one (COD 1528699) in space group Pnma."]}, "run_times": {"this_property": ["r²SCAN single point with electric field gradients (6 atoms, 2,475 k-points): 11 s on 16 vCPUs (Intel Xeon).", "r²SCAN single point with electric field gradients (6 atoms, 1,296 k-points): 20 s on 4 vCPUs (Intel Xeon).", "r²SCAN single point (6 atoms, 567 k-points): 16 s on 4 vCPUs (Intel Xeon).", "Together these used 5.3 vCPU-minutes."]}}